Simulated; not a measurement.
{"material": "GaN with Be on 25% of the cation sites and Sn on 25% of the cation sites, stress-free", "wanted": "its permittivity, stiffness and piezoelectric constants", "series": ["GaN with 12 Be on cation sites and 12 X on cation sites, in a cell of 48 formula units, stress-free: the element X changes", "GaN with n Be on cation sites and n Sn on cation sites, in a cell of 48 formula units, stress-free: the number n changes", "GaN with 12 X on cation sites and 12 Sn on cation sites, in a cell of 48 formula units, stress-free: the element X changes"], "method": "Plane-wave PAW DFT in our DFT code, at 0 K, in a neutral periodic cell of 48 formula units, Ga24Be12Sn12N48, with a smooth cutoff centred at 570 eV (510 in HSE06). Structures were searched with the learned potential PET-MAD, and relaxed on the forces of r²SCAN+rVV10. The cations are in one fixed quasi-random arrangement. The cell's a and c are relaxed, and it keeps its hexagonal shape. Values in r²SCAN, PBEsol, LDA and HSE06 are each relaxed again in that functional, on its own lattice. Gaps are between the last filled and the first empty level on four k-points that include Γ, after a search for lower electronic states. Optical permittivities and Born charges are by perturbation theory, on k-points that our DFT code refines. The ions' harmonic response, the stiffness and the Berry phases are by finite differences on a shifted 2×2×2 k-mesh, and in HSE06 on those four points.", "definitions": "Permittivities are relative and at fixed strain, stiffnesses are at fixed field, and piezoelectric constants are the proper ones. All are those of one domain, with no part from moving walls, hopping defects or a change of phase. Axis 3 is c, from a cation to the anion that it bonds along c, and the tensors are averaged about it. d33f = e33/C33 and e31f = e31 − e33·C13/C33 are a clamped film's, kt² = e33²/(e33² + ε₀·ε33·C33), and the sound speed is the longitudinal one at open circuit. The effective polar frequency is that at which one vibration with all the Born charges' strength would give the ions' part of the permittivity. The shifts are means along axis 3, for a field or a strain along it, and linearity is tested only there. Coordinations are Hoppe's effective ones.", "known_errors": ["Mean errors of r²SCAN+rVV10 against measurements at room temperature, with marks that were set beforehand: undoped wurtzites' stiffness, 5% on 15 values (mark 10%); undoped wurtzites' piezoelectric constants, 17% on 6 values (mark 20%); undoped wurtzites' static permittivity, 8% on 5 values (mark 15%); d33 in wurtzite alloys other than AlScN, 57% on 4 values (mark 30%), which misses; their gain in d33, 37% on 6 changes with doping (mark 50%); wurtzites' optical permittivity, 12% on 11 values (mark 10%) and 37% on 5 changes with doping (mark 50%), which misses.", "For GaN alone, the sizes were off by these amounts: static permittivity +0 to +1% (2 values); stiffness −2 to +5% (5 values); optical permittivity +1% (1 value).", "Most alloys' measured values are films' or resonators', and laboratories differ by up to about half, so that error may not all be the method's. Strained films, GaN's piezoelectric constants and hosts other than AlN, GaN and ZnO weren't checked against measurements.", "Against denser k-meshes, in three alloys, the semilocal permittivities, stiffnesses and e33 moved by 0.2% at most, and the shears' e by under 2%.", "In 8 polar cells VASP, along our DFT code's patterns of shifts, differed on average by 12.6% in the ions' part of ε33, 1.2% in e33 and 0.3% in C33.", "In 12 nitride alloys, the standard deviation between two or three quasi-random arrangements was 0 to 8% in e33, 1 to 12% in d33f and 0 to 5% in ε33."], "phases": {"wurtzite": {"static_permittivity_33": {"r²SCAN+rVV10": 12.79, "r²SCAN": 12.89, "PBEsol": 13.62, "LDA": 13.09, "HSE06": 12.32}, "static_permittivity_11": {"r²SCAN+rVV10": 11.62, "r²SCAN": 11.6, "PBEsol": 12.49, "LDA": 12.1, "HSE06": 11.09}, "optical_permittivity_33": {"r²SCAN+rVV10": 6.07, "r²SCAN": 6.05, "PBEsol": 6.79, "LDA": 6.56, "HSE06": 5.61}, "optical_permittivity_11": {"r²SCAN+rVV10": 5.92, "r²SCAN": 5.89, "PBEsol": 6.62, "LDA": 6.4, "HSE06": 5.46}, "e33_C_per_m2": {"r²SCAN+rVV10": 1.11, "r²SCAN": 1.03, "PBEsol": 1.06, "LDA": 1.15, "HSE06": 1.07}, "e31_C_per_m2": {"r²SCAN+rVV10": -0.46, "r²SCAN": -0.41, "PBEsol": -0.48, "LDA": -0.53, "HSE06": -0.41}, "e15_C_per_m2": {"r²SCAN+rVV10": -0.24, "r²SCAN": -0.2, "PBEsol": -0.24, "LDA": -0.28, "HSE06": -0.21}, "d33_pm_per_V": {"r²SCAN+rVV10": 4.6, "r²SCAN": 4.3, "PBEsol": 4.7, "LDA": 4.8, "HSE06": 4.3}, "d31_pm_per_V": {"r²SCAN+rVV10": -2.2, "r²SCAN": -2.0, "PBEsol": -2.3, "LDA": -2.4, "HSE06": -2.0}, "d15_pm_per_V": {"r²SCAN+rVV10": -2.7, "r²SCAN": -2.3, "PBEsol": -2.9, "LDA": -3.2, "HSE06": -2.3}, "d33f_pm_per_V": {"r²SCAN+rVV10": 3.33, "r²SCAN": 3.13, "PBEsol": 3.3, "LDA": 3.36, "HSE06": 3.19}, "e31f_C_per_m2": {"r²SCAN+rVV10": -0.79, "r²SCAN": -0.71, "PBEsol": -0.79, "LDA": -0.88, "HSE06": -0.72}, "thickness_coupling_kt2_percent": {"r²SCAN+rVV10": 3.2, "r²SCAN": 2.8, "PBEsol": 2.8, "LDA": 3.2, "HSE06": 3.0}, "C33_GPa": {"r²SCAN+rVV10": 334, "r²SCAN": 329, "PBEsol": 322, "LDA": 342, "HSE06": 334}, "C11_GPa": {"r²SCAN+rVV10": 310, "r²SCAN": 308, "PBEsol": 292, "LDA": 308, "HSE06": 313}, "C12_GPa": {"r²SCAN+rVV10": 111, "r²SCAN": 109, "PBEsol": 105, "LDA": 111, "HSE06": 110}, "C13_GPa": {"r²SCAN+rVV10": 100, "r²SCAN": 96, "PBEsol": 95, "LDA": 103, "HSE06": 98}, "C44_GPa": {"r²SCAN+rVV10": 89, "r²SCAN": 89, "PBEsol": 83, "LDA": 87, "HSE06": 91}, "sound_speed_along_c_km_per_s": {"r²SCAN+rVV10": 7.6, "r²SCAN": 7.55, "PBEsol": 7.45, "LDA": 7.59, "HSE06": 7.59}, "gap_eV": {"r²SCAN+rVV10": 1.45, "r²SCAN": 1.46, "PBEsol": 1.02, "LDA": 1.13, "HSE06": 2.3}, "lattice_constants_A": {"r²SCAN+rVV10": [3.176, 5.135], "r²SCAN": [3.184, 5.145], "PBEsol": [3.177, 5.145], "LDA": [3.149, 5.102], "HSE06": [3.18, 5.13]}, "what_explains_them_in_r²SCAN+rVV10": {"c_over_a": 1.617, "mean_u": 0.3781, "least_and_most_buckling_of_a_column_A": [0.48, 0.78], "volume_per_cation_site_A3": 22.43, "density_g_per_cm3": 5.981, "by_element": {"Ga": {"coordination": 3.9, "bond_A": 1.947, "bader_charge_e": 1.64, "born_charge_11_33_e": [2.65, 2.75], "shift_against_N_pm_per_MV_per_cm": 0.25, "shift_against_N_pm_per_percent_of_strain": 0.84}, "Be": {"coordination": 3.8, "bond_A": 1.802, "bader_charge_e": 1.73, "born_charge_11_33_e": [1.87, 1.93], "shift_against_N_pm_per_MV_per_cm": 0.25, "shift_against_N_pm_per_percent_of_strain": -0.16}, "Sn": {"coordination": 4.0, "bond_A": 2.052, "bader_charge_e": 2.02, "born_charge_11_33_e": [3.25, 3.69], "shift_against_N_pm_per_MV_per_cm": 0.38, "shift_against_N_pm_per_percent_of_strain": 1.53}, "N": {"coordination": 3.8, "bond_A": 1.925, "bader_charge_e": -1.76, "born_charge_11_33_e": [-2.61, -2.78]}}, "largest_shear_stress_that_the_held_shape_leaves_GPa": 0.3, "effective_polar_frequency_11_33_per_cm": [504, 493], "ions'_part_of_the_permittivity_33": {"linear": 6.71, "between fields of ±1 MV/cm": 6.71}, "with_the_ions_clamped": {"e33_C_per_m2": -0.72, "C33_GPa": 442}, "ions'_part_of_e33_C_per_m2": {"linear": 1.83, "between strains of ±0.5%": 1.83}}}}, "changes": {"from": "GaN, stress-free", "the wurtzite phase's static permittivity along c": {"r²SCAN+rVV10": 2.25, "r²SCAN": 2.26, "PBEsol": 2.43, "LDA": 2.39, "HSE06": 2.04, "methods_agree_on_the_sign": "yes"}, "the wurtzite phase's e33, in C/m²": {"r²SCAN+rVV10": 0.32, "r²SCAN": 0.3, "PBEsol": 0.31, "LDA": 0.34, "HSE06": 0.3, "methods_agree_on_the_sign": "yes"}, "the wurtzite phase's d33 with its plane clamped, in pm/V": {"r²SCAN+rVV10": 1.37, "r²SCAN": 1.31, "PBEsol": 1.34, "LDA": 1.38, "HSE06": 1.27, "methods_agree_on_the_sign": "yes"}, "the wurtzite phase's thickness coupling kt², in %": {"r²SCAN+rVV10": 1.6, "r²SCAN": 1.4, "PBEsol": 1.3, "LDA": 1.5, "HSE06": 1.4, "methods_agree_on_the_sign": "yes"}, "the wurtzite phase's C33, in GPa": {"r²SCAN+rVV10": -70, "r²SCAN": -70, "PBEsol": -60, "LDA": -67, "HSE06": -67, "methods_agree_on_the_sign": "yes"}}, "r²SCAN+rVV10_structure_of_the_wurtzite_phase": {"cell_A": [[9.529, 0.0, 0.0], [0.0, 11.003, 0.0], [0.0, 0.0, 10.269]], "fractional_positions": {"Ga": "0.0054 0.0040 0.0097; 0.1683 0.2431 0.0085; 0.0086 0.0058 0.4903; 0.1675 0.2416 0.4967; 0.0142 0.1658 0.7486; 0.1831 0.4078 0.7546; 0.0042 0.6745 0.2499; 0.0065 0.4960 0.5056; 0.0040 0.6613 0.7481; 0.3127 0.1586 0.2514; 0.4879 0.4083 0.2465; 0.4908 0.2396 0.5172; 0.4811 0.9285 0.2436; 0.4774 0.9363 0.7555; 0.8355 0.2376 0.9944; 0.6660 0.9995 0.4990; 0.8408 0.2419 0.5053; 0.6603 0.1677 0.7494; 0.8311 0.4095 0.7482; 0.6593 0.4969 0.9898; 0.8457 0.9227 0.2415; 0.6651 0.4905 0.5133; 0.8370 0.7525 0.5003; 0.6680 0.6578 0.7553", "Be": "0.0128 0.1616 0.2509; 0.1712 0.4030 0.2480; 0.1682 0.9341 0.2467; 0.1789 0.9515 0.7544; 0.3255 0.0093 0.9980; 0.3251 0.0128 0.5064; 0.3246 0.1616 0.7457; 0.4954 0.4159 0.7573; 0.3362 0.4915 0.9940; 0.3321 0.6541 0.7598; 0.6646 0.9957 0.0011; 0.8340 0.7562 0.0010", "Sn": "0.0101 0.4993 0.9965; 0.1664 0.7671 0.9787; 0.1664 0.7715 0.5170; 0.4887 0.2445 0.9779; 0.5019 0.7601 0.9779; 0.3196 0.6571 0.2343; 0.3324 0.4893 0.5112; 0.5006 0.7631 0.5168; 0.6650 0.1574 0.2462; 0.8470 0.4073 0.2526; 0.6728 0.6689 0.2435; 0.8391 0.9189 0.7613", "N": "0.0128 0.0082 0.1970; 0.1533 0.2545 0.1964; 0.9991 0.1683 0.4262; 0.1619 0.4113 0.4259; 0.0173 0.9975 0.6842; 0.1784 0.2467 0.6859; 0.0021 0.1666 0.9354; 0.1865 0.4127 0.9413; 0.0201 0.5030 0.1977; 0.1590 0.7687 0.1872; 0.0003 0.6652 0.4401; 0.1799 0.9329 0.4254; 0.0042 0.4924 0.6950; 0.1803 0.7378 0.7103; 0.9824 0.6759 0.9371; 0.1750 0.9403 0.9233; 0.3172 0.9990 0.1741; 0.4886 0.2456 0.1850; 0.3342 0.1586 0.4395; 0.5077 0.4078 0.4355; 0.3205 0.0099 0.6776; 0.4906 0.2551 0.7048; 0.3173 0.1529 0.9256; 0.4902 0.4261 0.9311; 0.3223 0.4818 0.1785; 0.4952 0.7554 0.1863; 0.3335 0.6668 0.4378; 0.4908 0.9307 0.4365; 0.3471 0.5029 0.7055; 0.4922 0.7469 0.7146; 0.3314 0.6499 0.9379; 0.4976 0.9399 0.9432; 0.6640 0.9856 0.1774; 0.8493 0.2354 0.1854; 0.6664 0.1680 0.4468; 0.8349 0.4149 0.4508; 0.6595 0.9991 0.6862; 0.8364 0.2428 0.6918; 0.6725 0.1501 0.9413; 0.8288 0.4093 0.9410; 0.6624 0.4903 0.1849; 0.8444 0.7534 0.1766; 0.6699 0.6611 0.4456; 0.8343 0.9162 0.4363; 0.6585 0.4912 0.6984; 0.8336 0.7421 0.6863; 0.6859 0.6676 0.9459; 0.8273 0.9118 0.9587"}}, "run_times": ["one phase's search with PET-MAD, and its r²SCAN+rVV10 relaxations in our DFT code, 2 runs (96 atoms): 217 to 273 s each on 8 vCPUs (Intel Xeon).", "r²SCAN+rVV10 relaxations and responses to fields and strains, for 1 phase, in our DFT code (96 atoms): 5,520 s on 16 vCPUs (Intel Xeon).", "the phases relaxed again in r²SCAN, in our DFT code, with steps from PET-MAD (96 atoms): 53 s on 8 vCPUs (Intel Xeon).", "r²SCAN relaxations and responses to fields and strains, for 1 phase, in our DFT code (96 atoms): 6,014 s on 16 vCPUs (AMD EPYC).", "the phases relaxed again in PBEsol, in our DFT code, with steps from PET-MAD (96 atoms): 229 s on 8 vCPUs (Intel Xeon).", "PBEsol relaxations and responses to fields and strains, for 1 phase, in our DFT code (96 atoms): 3,579 s on 16 vCPUs (Intel Xeon).", "the phases relaxed again in LDA, in our DFT code, with steps from PET-MAD (96 atoms): 44 s on 8 vCPUs (Intel Xeon).", "LDA relaxations and responses to fields and strains, for 1 phase, in our DFT code (96 atoms): 5,083 s on 16 vCPUs (Intel Xeon).", "HSE06 relaxations and responses to fields and strains, for 1 phase, in our DFT code (96 atoms): 10,212 s on 16 vCPUs (AMD EPYC)."]}